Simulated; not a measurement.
{"formula": "Fe8O9", "space_group": "P-1", "property": "orbital make-up of the electronic states", "method": {"name": "r²SCAN+U (U = 2.5 eV on Fe), with Löwdin's projections of the states", "program": "our DFT code", "known_error": "In our tests on eleven compounds of Cr to Ni, VASP's U, which acts on other orbitals than our DFT code's, gave the d states 1 to 9 points more of the valence edge, in one made the lowest empty state another band's, and moved the d states' centre up by up to 0.4 eV and the anion's p down by up to 0.6 in the five where those were compared, while another choice of orbitals often changes a share by 10 to 60% of itself."}, "notes": ["Our DFT code projects the states on free atoms' orbitals, made orthogonal by Löwdin's method, and our own script averages over energy, so counts and shares are approximate.", "A shell's centre is the mean energy of the middle 80% of its filled states, over all its element's atoms, and its marks are the means around their 10% and 90% points. Its count includes its share of the bonds, so a formally empty shell has one too.", "What a shell has below the lowest energy that is counted, as in the 2s bands of N, O and F, is left out, so its count can be short.", "Energies are from the valence-band top, and states are counted down to −12 eV. A shell may have gaps between its marks, so its centre is a mean and needn't be a level. Weight in a distant band can pull a mark far out, and the centre too.", "The U lowers the filled states of the shell that it acts on and raises the empty ones, so these figures depend on its size.", "The shares of the highest filled and the lowest empty state are means over any states that are degenerate with them. Those within 0.3 eV can differ, since a flatter band nearby can outweigh that state.", "The rest of the states lies in shells that aren't named, such as most elements' outer s, or in no orbital, as between the atoms. Most metals' empty p shells aren't projected on, so their neighbours' counts and shares take in part of that weight.", "The remaining notes are on the crystal's structure and ground state.", "In our tests on oxides, the gap in r²SCAN with a U missed measured ones by 0.5 eV on average, and was about as often too wide as too narrow.", "r²SCAN+U can choose the wrong magnetic order, or give one to a crystal that really has none."], "caution": "The crystal's structure or ground state is in some doubt; see the notes after the results.", "values": {"filled_shells": {"Fe 3d": {"electrons_per_atom": 6.1, "centre_eV": -4.26, "lower_mark_eV": -7.7, "upper_mark_eV": -0.8}, "O 2p": {"electrons_per_atom": 5.2, "centre_eV": -4.23, "lower_mark_eV": -6.8, "upper_mark_eV": -1.6}}, "shares_within_0.3_eV_of_the_valence_band_top_percent": {"Fe 3d": 88, "O 2p": 11, "the rest": 1}, "shares_within_0.3_eV_of_the_conduction_band_bottom_percent": {"Fe 3d": 91, "O 2p": 7, "the rest": 2}, "shares_of_the_highest_filled_state_percent": {"Fe 3d": 86, "O 2p": 12, "the rest": 1}, "shares_of_the_lowest_empty_state_percent": {"Fe 3d": 92, "O 2p": 6, "the rest": 2}}, "structure": {"cell": {"a": 6.1, "b": 6.777, "c": 9.145, "alpha": 103.23, "beta": 90.32, "gamma": 102.65}, "sites": [["Fe", "1a", 0, 0, 0], ["Fe", "1d", 0.5, 0, 0], ["Fe", "2i", 0.006, 0.0093, 0.3306], ["Fe", "2i", 0.1641, 0.6582, 0.4374], ["Fe", "2i", 0.1685, 0.6723, 0.779], ["Fe", "2i", 0.1719, 0.6542, 0.1122], ["Fe", "2i", 0.3368, 0.335, 0.8885], ["Fe", "2i", 0.3409, 0.3334, 0.5586], ["Fe", "2i", 0.4879, 0.0194, 0.3329], ["O", "2i", 0.061, 0.3446, 0.0535], ["O", "2i", 0.0681, 0.3364, 0.7216], ["O", "2i", 0.0814, 0.3452, 0.4113], ["O", "2i", 0.2197, 0.9689, 0.1608], ["O", "2i", 0.2363, 0.9892, 0.5076], ["O", "2i", 0.2687, 0.0143, 0.8436], ["O", "2i", 0.3891, 0.6692, 0.6029], ["O", "2i", 0.3929, 0.652, 0.9563], ["O", "2i", 0.4092, 0.6929, 0.2902]], "relaxed_in": "r²SCAN+U (U = 2.5 eV on Fe)", "starting_structure": "a calculated one from the Materials Project"}, "ground_state": {"method": "r²SCAN+U", "program": "our DFT code", "energy_above_hull_meV_per_atom": 46, "magnetic_order": "antiferromagnetic"}, "notes_on_the_results": {"notes": ["The remaining notes are on the crystal's structure and ground state.", "The crystal's relaxation began in space group P1 with 34 atoms in the primitive cell, and ended within 0.03 Å of the higher symmetry of space group P-1.", "The lowest calculated mixture of competing phases rests on the fitted energy of Fe, with which that metal's compounds are usually off by 0.1 eV for each of its atoms, and seldom by over 0.3. Alloys and other metal-rich compounds of Fe are left out in r²SCAN+U, and one of them might lower the mixture.", "The electrons with a U may settle in several states, and this is the lowest that a search found in this cell."]}, "run_times": {"this_property": ["Our DFT code, r²SCAN+U single point with density of states (68 atoms, 60 k-points, 360-point k-mesh for the density of states, spin-polarised): 86 min on 16 vCPUs (AMD EPYC)."]}}